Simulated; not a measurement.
{"series": "Core levels after adsorption of aniline on α-Al₂O₃(0001)", "what_changes": "how the surface is ended", "about": "These values are gathered from the members' own records, and the series may have further members that aren't given here. A pair of members is compared in the methods that have both. The methods disagree on it if two put it in opposite orders, each by more than any stated margin, and it's otherwise too close to tell if one is within that margin. Signs are counted likewise. A percentage is null where the mean size is within the margin. Agreement between methods doesn't show that they're right.", "quantities": [{"quantity": "N 1s binding energy from the clean face's vacuum level, in eV", "methods_and_checks": ["Plane-wave PAW DFT in VASP 6.6.1, as the difference of total energies with and without a core hole, corrected on a surface for the hole's periodic images. Each functional takes the same structure, which r²SCAN+rVV10 in our DFT code relaxed, mostly from a learned potential's proposal. Each element's binding energies are tied to one measured line, so the functionals' agreement on their size shows little, and it's their changes between members that test them. The runs have a frozen core, and on our test molecules r²SCAN's 2p shifts of Al, Si, P and S were on average 6 to 7% larger than all-electron PySCF's, by up to 0.6 eV, and some metals' were off by as large a share or more. A small shift whose initial- and final-state parts nearly cancel can be off by a larger one. A member with unlike atoms of an element gives the sort that its note names. Unless the quantity names an element, that atom can be of another element from one member to the next, as the one that binds comes first. Outside metals each face has its own zero, its vacuum level, so a change of binding energy between faces includes that of their potentials, and spectra wouldn't show it as it stands. Members can differ in their site and coverage, and their own records have the known errors."], "members": [{"member": "bare α-Al₂O₃(0001)", "note": "1s of N in aniline, bonded to 2 H and C, and to Al of the surface", "r²SCAN": 406.99, "HSE06": 407.03, "PBEsol": 406.95}, {"member": "hydroxylated α-Al₂O₃(0001), with 15.3 bridging OH per nm²", "note": "1s of N in aniline (which has no bond to the surface), bonded to 2 H and C", "r²SCAN": 404.77, "HSE06": 404.77, "PBEsol": 404.78}, {"member": "hydroxylated α-Al₂O₃(0001), with 5.1 terminal OH and 5.1 bridging OH per nm²", "note": "1s of N in aniline, bonded to 2 H and C, and to Al of the surface", "r²SCAN": 406.57, "HSE06": 406.68, "PBEsol": 406.45}], "agreement": {"margin": 0.1, "all methods": {"on_each_member's_sign": {"agree": 3, "disagree": 0}, "on_each_pair's_order": {"agree": 3, "disagree": 0}}, "HSE06 against r²SCAN": {"on_each_member's_sign": {"agree": 3, "disagree": 0}, "on_each_pair's_order": {"agree": 3, "disagree": 0}, "mean_difference": 0.05, "mean_absolute_difference_as_percent_of_the_mean_size": 0.0, "mean_absolute_difference_in_changes_between_members_as_percent_of_their_mean_size": 5.0}, "PBEsol against r²SCAN": {"on_each_member's_sign": {"agree": 3, "disagree": 0}, "on_each_pair's_order": {"agree": 3, "disagree": 0}, "mean_difference": -0.05, "mean_absolute_difference_as_percent_of_the_mean_size": 0.0, "mean_absolute_difference_in_changes_between_members_as_percent_of_their_mean_size": 5.9}}}, {"quantity": "shift from free aniline's N bonded to 2 H and C, in eV", "methods_and_checks": ["Plane-wave PAW DFT in VASP 6.6.1, as the difference of total energies with and without a core hole, corrected on a surface for the hole's periodic images. Each functional takes the same structure, which r²SCAN+rVV10 in our DFT code relaxed, mostly from a learned potential's proposal. Each element's binding energies are tied to one measured line, so the functionals' agreement on their size shows little, and it's their changes between members that test them. The runs have a frozen core, and on our test molecules r²SCAN's 2p shifts of Al, Si, P and S were on average 6 to 7% larger than all-electron PySCF's, by up to 0.6 eV, and some metals' were off by as large a share or more. A small shift whose initial- and final-state parts nearly cancel can be off by a larger one. A member with unlike atoms of an element gives the sort that its note names. Unless the quantity names an element, that atom can be of another element from one member to the next, as the one that binds comes first. Outside metals each face has its own zero, its vacuum level, so a change of binding energy between faces includes that of their potentials, and spectra wouldn't show it as it stands. Members can differ in their site and coverage, and their own records have the known errors."], "members": [{"member": "bare α-Al₂O₃(0001)", "note": "1s of N in aniline, bonded to 2 H and C, and to Al of the surface; counted from free aniline's N bonded to 2 H and C", "r²SCAN": 1.7, "HSE06": 1.75, "PBEsol": 1.64}, {"member": "hydroxylated α-Al₂O₃(0001), with 15.3 bridging OH per nm²", "note": "1s of N in aniline (which has no bond to the surface), bonded to 2 H and C; counted from free aniline's N bonded to 2 H and C", "r²SCAN": -0.51, "HSE06": -0.51, "PBEsol": -0.53}, {"member": "hydroxylated α-Al₂O₃(0001), with 5.1 terminal OH and 5.1 bridging OH per nm²", "note": "1s of N in aniline, bonded to 2 H and C, and to Al of the surface; counted from free aniline's N bonded to 2 H and C", "r²SCAN": 1.29, "HSE06": 1.41, "PBEsol": 1.14}], "agreement": {"margin": 0.1, "all methods": {"on_each_member's_sign": {"agree": 3, "disagree": 0}, "on_each_pair's_order": {"agree": 3, "disagree": 0}}, "HSE06 against r²SCAN": {"on_each_member's_sign": {"agree": 3, "disagree": 0}, "on_each_pair's_order": {"agree": 3, "disagree": 0}, "mean_difference": 0.0567, "mean_absolute_difference_as_percent_of_the_mean_size": 4.9, "mean_absolute_difference_in_changes_between_members_as_percent_of_their_mean_size": 5.4}, "PBEsol against r²SCAN": {"on_each_member's_sign": {"agree": 3, "disagree": 0}, "on_each_pair's_order": {"agree": 3, "disagree": 0}, "mean_difference": -0.0767, "mean_absolute_difference_as_percent_of_the_mean_size": 6.6, "mean_absolute_difference_in_changes_between_members_as_percent_of_their_mean_size": 5.9}}}, {"quantity": "C 1s binding energy from the clean face's vacuum level, in eV", "methods_and_checks": ["Plane-wave PAW DFT in VASP 6.6.1, as the difference of total energies with and without a core hole, corrected on a surface for the hole's periodic images. Each functional takes the same structure, which r²SCAN+rVV10 in our DFT code relaxed, mostly from a learned potential's proposal. Each element's binding energies are tied to one measured line, so the functionals' agreement on their size shows little, and it's their changes between members that test them. The runs have a frozen core, and on our test molecules r²SCAN's 2p shifts of Al, Si, P and S were on average 6 to 7% larger than all-electron PySCF's, by up to 0.6 eV, and some metals' were off by as large a share or more. A small shift whose initial- and final-state parts nearly cancel can be off by a larger one. A member with unlike atoms of an element gives the sort that its note names. Unless the quantity names an element, that atom can be of another element from one member to the next, as the one that binds comes first. Outside metals each face has its own zero, its vacuum level, so a change of binding energy between faces includes that of their potentials, and spectra wouldn't show it as it stands. Members can differ in their site and coverage, and their own records have the known errors."], "members": [{"member": "bare α-Al₂O₃(0001)", "note": "1s of C in aniline, bonded to 2 C and N", "r²SCAN": 291.95, "HSE06": 292.06, "PBEsol": 291.95}, {"member": "hydroxylated α-Al₂O₃(0001), with 15.3 bridging OH per nm²", "note": "1s of C in aniline (which has no bond to the surface), bonded to 2 C and N", "r²SCAN": 290.74, "HSE06": 290.8, "PBEsol": 290.77}, {"member": "hydroxylated α-Al₂O₃(0001), with 5.1 terminal OH and 5.1 bridging OH per nm²", "note": "1s of C in aniline, bonded to 2 C and N", "r²SCAN": 292.25, "HSE06": 292.35, "PBEsol": 292.19}], "agreement": {"margin": 0.1, "all methods": {"on_each_member's_sign": {"agree": 3, "disagree": 0}, "on_each_pair's_order": {"agree": 3, "disagree": 0}}, "HSE06 against r²SCAN": {"on_each_member's_sign": {"agree": 3, "disagree": 0}, "on_each_pair's_order": {"agree": 3, "disagree": 0}, "mean_difference": 0.09, "mean_absolute_difference_as_percent_of_the_mean_size": 0.0, "mean_absolute_difference_in_changes_between_members_as_percent_of_their_mean_size": 3.3}, "PBEsol against r²SCAN": {"on_each_member's_sign": {"agree": 3, "disagree": 0}, "on_each_pair's_order": {"agree": 3, "disagree": 0}, "mean_difference": -0.01, "mean_absolute_difference_as_percent_of_the_mean_size": 0.0, "mean_absolute_difference_in_changes_between_members_as_percent_of_their_mean_size": 6.0}}}, {"quantity": "shift from free aniline's C bonded to N and 2 C, in eV", "methods_and_checks": ["Plane-wave PAW DFT in VASP 6.6.1, as the difference of total energies with and without a core hole, corrected on a surface for the hole's periodic images. Each functional takes the same structure, which r²SCAN+rVV10 in our DFT code relaxed, mostly from a learned potential's proposal. Each element's binding energies are tied to one measured line, so the functionals' agreement on their size shows little, and it's their changes between members that test them. The runs have a frozen core, and on our test molecules r²SCAN's 2p shifts of Al, Si, P and S were on average 6 to 7% larger than all-electron PySCF's, by up to 0.6 eV, and some metals' were off by as large a share or more. A small shift whose initial- and final-state parts nearly cancel can be off by a larger one. A member with unlike atoms of an element gives the sort that its note names. Unless the quantity names an element, that atom can be of another element from one member to the next, as the one that binds comes first. Outside metals each face has its own zero, its vacuum level, so a change of binding energy between faces includes that of their potentials, and spectra wouldn't show it as it stands. Members can differ in their site and coverage, and their own records have the known errors."], "members": [{"member": "bare α-Al₂O₃(0001)", "note": "1s of C in aniline, bonded to 2 C and N; counted from free aniline's C bonded to N and 2 C", "r²SCAN": 0.62, "HSE06": 0.65, "PBEsol": 0.55}, {"member": "hydroxylated α-Al₂O₃(0001), with 15.3 bridging OH per nm²", "note": "1s of C in aniline (which has no bond to the surface), bonded to 2 C and N; counted from free aniline's C bonded to N and 2 C", "r²SCAN": -0.6, "HSE06": -0.61, "PBEsol": -0.63}, {"member": "hydroxylated α-Al₂O₃(0001), with 5.1 terminal OH and 5.1 bridging OH per nm²", "note": "1s of C in aniline, bonded to 2 C and N; counted from free aniline's C bonded to N and 2 C", "r²SCAN": 0.91, "HSE06": 0.94, "PBEsol": 0.79}], "agreement": {"margin": 0.1, "all methods": {"on_each_member's_sign": {"agree": 3, "disagree": 0}, "on_each_pair's_order": {"agree": 3, "disagree": 0}}, "HSE06 against r²SCAN": {"on_each_member's_sign": {"agree": 3, "disagree": 0}, "on_each_pair's_order": {"agree": 3, "disagree": 0}, "mean_difference": 0.0167, "mean_absolute_difference_as_percent_of_the_mean_size": 3.3, "mean_absolute_difference_in_changes_between_members_as_percent_of_their_mean_size": 2.6}, "PBEsol against r²SCAN": {"on_each_member's_sign": {"agree": 3, "disagree": 0}, "on_each_pair's_order": {"agree": 3, "disagree": 0}, "mean_difference": -0.0733, "mean_absolute_difference_as_percent_of_the_mean_size": 10.3, "mean_absolute_difference_in_changes_between_members_as_percent_of_their_mean_size": 6.0}}}, {"quantity": "shift from free aniline's C bonded to H and 2 C, in eV", "methods_and_checks": ["Plane-wave PAW DFT in VASP 6.6.1, as the difference of total energies with and without a core hole, corrected on a surface for the hole's periodic images. Each functional takes the same structure, which r²SCAN+rVV10 in our DFT code relaxed, mostly from a learned potential's proposal. Each element's binding energies are tied to one measured line, so the functionals' agreement on their size shows little, and it's their changes between members that test them. The runs have a frozen core, and on our test molecules r²SCAN's 2p shifts of Al, Si, P and S were on average 6 to 7% larger than all-electron PySCF's, by up to 0.6 eV, and some metals' were off by as large a share or more. A small shift whose initial- and final-state parts nearly cancel can be off by a larger one. A member with unlike atoms of an element gives the sort that its note names. Unless the quantity names an element, that atom can be of another element from one member to the next, as the one that binds comes first. Outside metals each face has its own zero, its vacuum level, so a change of binding energy between faces includes that of their potentials, and spectra wouldn't show it as it stands. Members can differ in their site and coverage, and their own records have the known errors."], "members": [{"member": "bare α-Al₂O₃(0001)", "note": "1s of C in aniline, bonded to H and 2 C; counted from free aniline's C bonded to H and 2 C (the one at 289.69 eV in r²SCAN, 1.39 and 1.39 Å from its heavy neighbours). Of its like atoms that share a line, only the one with the hole gives the shift. They differ in the gas, so a step to another member can include a change of atom.", "r²SCAN": 1.03, "HSE06": 1.05, "PBEsol": 0.99}, {"member": "hydroxylated α-Al₂O₃(0001), with 15.3 bridging OH per nm²", "note": "1s of C in aniline (which has no bond to the surface), bonded to H and 2 C; counted from free aniline's C bonded to H and 2 C (the one at 289.86 eV in r²SCAN, 1.39 and 1.40 Å from its heavy neighbours). Of its like atoms that share a line, only the one with the hole gives the shift. They differ in the gas, so a step to another member can include a change of atom.", "r²SCAN": -0.49, "HSE06": -0.49, "PBEsol": -0.53}, {"member": "hydroxylated α-Al₂O₃(0001), with 5.1 terminal OH and 5.1 bridging OH per nm²", "note": "1s of C in aniline, bonded to H and 2 C; counted from free aniline's C bonded to H and 2 C (the one at 290.07 eV in r²SCAN, 1.39 and 1.39 Å from its heavy neighbours). Of its like atoms that share a line, only the one with the hole gives the shift. They differ in the gas, so a step to another member can include a change of atom.", "r²SCAN": 1.17, "HSE06": 1.19, "PBEsol": 1.07}], "agreement": {"margin": 0.1, "all methods": {"on_each_member's_sign": {"agree": 3, "disagree": 0}, "on_each_pair's_order": {"agree": 2, "disagree": 0, "too_close_to_tell": 1}}, "HSE06 against r²SCAN": {"on_each_member's_sign": {"agree": 3, "disagree": 0}, "on_each_pair's_order": {"agree": 3, "disagree": 0}, "mean_difference": 0.0133, "mean_absolute_difference_as_percent_of_the_mean_size": 1.5, "mean_absolute_difference_in_changes_between_members_as_percent_of_their_mean_size": 1.2}, "PBEsol against r²SCAN": {"on_each_member's_sign": {"agree": 3, "disagree": 0}, "on_each_pair's_order": {"agree": 2, "disagree": 0, "too_close_to_tell": 1}, "mean_difference": -0.06, "mean_absolute_difference_as_percent_of_the_mean_size": 6.7, "mean_absolute_difference_in_changes_between_members_as_percent_of_their_mean_size": 3.6}}}, {"quantity": "shift from the substrate's own line, of a surface atom that the species has changed, in eV", "methods_and_checks": ["Plane-wave PAW DFT in VASP 6.6.1, as the difference of total energies with and without a core hole, corrected on a surface for the hole's periodic images. Each functional takes the same structure, which r²SCAN+rVV10 in our DFT code relaxed, mostly from a learned potential's proposal. Each element's binding energies are tied to one measured line, so the functionals' agreement on their size shows little, and it's their changes between members that test them. The runs have a frozen core, and on our test molecules r²SCAN's 2p shifts of Al, Si, P and S were on average 6 to 7% larger than all-electron PySCF's, by up to 0.6 eV, and some metals' were off by as large a share or more. A small shift whose initial- and final-state parts nearly cancel can be off by a larger one. A member with unlike atoms of an element gives the sort that its note names. Unless the quantity names an element, that atom can be of another element from one member to the next, as the one that binds comes first. Outside metals each face has its own zero, its vacuum level, so a change of binding energy between faces includes that of their potentials, and spectra wouldn't show it as it stands. Members can differ in their site and coverage, and their own records have the known errors."], "members": [{"member": "bare α-Al₂O₃(0001)", "note": "2p3/2 of surface Al bonded to 3 O, and to N of the species", "r²SCAN": -0.26, "HSE06": -0.21, "PBEsol": -0.15}, {"member": "hydroxylated α-Al₂O₃(0001), with 5.1 terminal OH and 5.1 bridging OH per nm²", "note": "2p3/2 of surface Al bonded to 4 O, and to N of the species", "r²SCAN": 0.54, "HSE06": 0.6, "PBEsol": 0.56}], "agreement": {"margin": 0.1, "all methods": {"on_each_member's_sign": {"agree": 2, "disagree": 0}, "on_each_pair's_order": {"agree": 1, "disagree": 0}}, "HSE06 against r²SCAN": {"on_each_member's_sign": {"agree": 2, "disagree": 0}, "on_each_pair's_order": {"agree": 1, "disagree": 0}, "mean_difference": 0.055, "mean_absolute_difference_as_percent_of_the_mean_size": 13.7, "mean_absolute_difference_in_changes_between_members_as_percent_of_their_mean_size": 1.2}, "PBEsol against r²SCAN": {"on_each_member's_sign": {"agree": 2, "disagree": 0}, "on_each_pair's_order": {"agree": 1, "disagree": 0}, "mean_difference": 0.065, "mean_absolute_difference_as_percent_of_the_mean_size": 16.3, "mean_absolute_difference_in_changes_between_members_as_percent_of_their_mean_size": 11.2}}}]}